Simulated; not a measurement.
{"formula": "Ca3Fe2Si3O12", "space_group": "Ia-3d", "property": "altermagnetism and spin splitting", "method": {"name": "r²SCAN+U (U = 2.5 eV on Fe)", "program": "dft", "known_error": "Its classing of a given order agreed with a second analysis for all 137 antiferromagnets in our tests, so it is as sure as the calculated order and structure."}, "notes": ["In the calculated order, spins are opposed in half of the Fe–Fe pairs at 5.23 Å and in all at 6.04 Å. The real crystal's pattern can be another.", "The remaining notes are on the crystal's structure and ground state.", "In our tests on oxides, the gap in r²SCAN with a U missed measured ones by 0.5 eV on average, and was about as often too wide as too narrow.", "r²SCAN+U can choose the wrong magnetic order, or give one to a crystal that really has none."], "structure": {"cell": {"a": 12.071}, "sites": [["Ca", "24c", 0.125, 0, 0.25], ["Fe", "16a", 0, 0, 0], ["Si", "24d", 0.375, 0, 0.25], ["O", "96h", 0.0395, 0.049, 0.6558]], "relaxed_in": "r²SCAN+U (U = 2.5 eV on Fe)", "starting_structure": "a measured one from the Crystallography Open Database"}, "values": {"is_altermagnet": false, "largest_spin_moment_within_a_sphere_μB": 4.07, "best_other_order_less_best_altermagnet_meV_per_magnetic_atom": -1.0}, "ground_state": {"method": "r²SCAN+U", "program": "dft", "energy_above_hull_meV_per_atom": 0, "magnetic_order": "antiferromagnetic"}, "notes_on_the_results": {"notes": ["It isn't an altermagnet, since a translation takes one spin's atoms to the other's, which makes the two spins' bands the same at every k-point. Of the orders that were searched, the best altermagnet lies 1 meV per Fe higher. That compares the best order of each sort on the structure and k-points of the search's rougher runs, and so leaves out what each gains by relaxing."]}}